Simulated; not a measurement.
{"material": "amorphous SiO₂/largely crystalline HfO₂ with an oxide layer of 75% Ti and 25% Ce", "family": "dipole layers between amorphous silica and largely crystalline hafnia", "design": {"dopant": "Ti", "codopant": "Ce", "share": 25}, "added_cations_1e14_per_cm2": {"Ce": 1.81, "Ti": 5.44}, "method": "Learned potentials made this structure. NEP89 quenched the two films, and PET-MAD relaxed them, and then, with every mass set to 25 u, melted the middle of the stack at 5000 K, held it at 3200 K for 4.5 ps, cooled it to 1400 K in 9 ps and then to 100 K, and relaxed it. r²SCAN at 500 eV (PAW, Γ point, dipole correction) then relaxed it for up to 12 steps, towards 0.12 eV/Å. Atoms tagged 0 stayed where the potentials put them, and those tagged 2 moved as one body. The undoped stacks' and crystalline oxides' values were calculated beforehand in the DFT code, with the same PAW files. A threshold shift is the vacuum step of a blank, which is the same stack with a layer of HfO₂, less this stack's.", "check_against_measurements": "This method missed its check: for six elements, differences between mean shifts were 0.32 V off, where 0.25 was allowed and predicting no change gives 0.44. That supports a large change's direction, and not its size. The other quantities are unchecked. No measured shift was compared for Ce. Measured with Ti alone, in other stacks: about +0.25 V for 1 nm of its oxide (Maeng et al., Applied Physics Letters 96, 082905, 2010).", "limits": "There is no silicon channel, gate metal or fixed charge, and the layer was put at the interface by hand. The potentials have no explicit long-range electrostatics. PET-MAD's energies favour large dipoles more than r²SCAN's do, so it probably exaggerates differences between layers. The slab's free faces can set its gap. The melt's height is fixed by an assumed volume for each oxide, which the added thickness mostly repeats.", "note": "This is one small glass. Its step scatters from glass to glass by 0.6 to 1.2 V, depending on the layer, so only the mean of many is a prediction. A state's shares are as the DFT code divides it among the atoms, and another division would give other shares.", "zero_of_the_shifts": "The blank only adds HfO₂ to HfO₂, which should shift nothing, yet its vacuum step lies 0.26 ± 0.05 V from that of the stack with no layer, for an unknown cause. So the zero of these shifts is unsure by about that much, and those from the blank were mostly more negative than the measured ones.", "threshold_shift_of_all_cells_V": {"mean": -0.278, "standard_error": 0.061, "cells": 122, "mean_from_the_stack_with_no_layer": -0.015}, "r2SCAN": {"vacuum_step_hafnia_less_silica_eV": -1.509, "slab_gap_eV": 1.807, "highest_filled_state_shares": {"Si": 0.0, "O": 0.91, "Hf": 0.03, "Ce": 0.0, "Ti": 0.05}, "lowest_empty_state_shares": {"Si": 0.0, "O": 0.03, "Hf": 0.0, "Ce": 0.97, "Ti": 0.0}, "threshold_shift_V": 0.0, "largest_force_left_eV_per_angstrom": 0.5, "dopants": {"Ce": {"effective_coordination_number": 4.68, "oxygen_bond_angstrom": 2.174, "share_of_its_oxygens_on_Si": 0.22, "share_of_its_oxygens_on_Hf": 0.56}, "Ti": {"effective_coordination_number": 4.38, "oxygen_bond_angstrom": 1.874, "share_of_its_oxygens_on_Si": 0.19, "share_of_its_oxygens_on_Hf": 0.73}}, "Si_O_Si_bridges": 41, "oxygens_on_one_Si": 14, "O_O_bonds": 0}, "structure_from_the_learned_potentials": {"cell_angstrom": [10.5, 10.5, 29.0], "elements": "Si O O O O O O Si O Si O O Si O Si Si O O O O O O O Si O Si Si Si O Si O O Si O Si O O O Si Si O O O O O O Si Si O O O O O O Si Si O O O O O Si Si O O O O Si O Si O Si O Hf Hf O Hf Hf Hf O O Hf Hf O O Hf Hf O Hf O O O O O O O Hf O Hf Hf O O O Hf O O O O O O Hf O O Hf O O O Hf O O O Hf O O O Hf O Hf O O O O O O O Hf Hf O Hf Hf O O O O O O O O Ce Ti Ti O Ti Ti O O O Ce O O Ti O O O Ti O O O", "tags": "000101010101000101100110101010011100000101101001111000110010110010111110122221212221221211212122211112212211221111111222222112211121212112212111111111111111111111111111", "positions_angstrom": [[4.192, 7.309, 6.28], [10.113, 2.678, 6.956], [5.676, 0.878, 5.158], [4.574, 2.347, 16.077], [7.445, 2.252, 6.664], [1.477, 7.918, 14.608], [2.158, 2.069, 6.435], [10.454, 8.436, 14.394], [2.629, 6.923, 6.053], [2.592, 0.768, 11.877], [1.363, 6.406, 8.381], [1.033, 5.878, 10.93], [7.486, 5.762, 8.615], [6.693, 7.176, 8.502], [5.198, 10.013, 5.978], [8.492, 0.312, 9.838], [8.448, 8.192, 6.414], [7.662, 5.396, 10.152], [0.35, 8.279, 10.258], [10.499, 6.681, 6.013], [5.989, 3.708, 5.291], [3.999, 3.255, 9.633], [2.791, 7.799, 10.36], [3.377, 1.341, 7.231], [0.338, 1.499, 16.797], [1.363, 6.176, 6.753], [3.834, 9.044, 14.32], [5.959, 2.256, 6.041], [7.464, 9.881, 13.196], [1.162, 3.162, 7.117], [6.44, 9.789, 6.999], [4.046, 7.696, 15.249], [1.388, 7.078, 9.909], [9.78, 10.488, 10.753], [8.837, 1.728, 7.261], [5.156, 6.067, 5.921], [8.263, 9.516, 8.817], [6.666, 4.734, 7.661], [5.213, 7.354, 9.118], [1.618, 4.922, 12.094], [4.788, 8.552, 5.374], [6.391, 1.838, 13.241], [4.783, 5.858, 9.789], [4.737, 2.256, 7.141], [7.422, 0.758, 10.988], [1.644, 3.34, 8.672], [6.424, 5.077, 6.067], [6.684, 9.487, 14.567], [8.972, 1.572, 13.195], [3.139, 4.6, 11.626], [1.996, 1.943, 10.937], [8.926, 6.031, 7.931], [8.643, 1.626, 8.869], [3.774, 10.405, 6.647], [7.574, 0.902, 12.62], [0.159, 9.354, 11.486], [4.245, 7.67, 7.878], [7.83, 5.786, 5.566], [5.206, 8.394, 10.359], [1.404, 4.589, 6.43], [1.814, 5.516, 13.564], [3.835, 8.766, 11.18], [8.938, 6.659, 6.421], [8.978, 0.225, 6.649], [2.773, 6.882, 17.941], [2.813, 1.052, 8.728], [0.594, 3.687, 12.297], [2.612, 2.422, 9.559], [3.715, 10.381, 11.084], [4.371, 4.497, 10.586], [10.312, 9.915, 15.168], [8.029, 9.513, 7.207], [6.023, 9.507, 18.397], [9.572, 1.364, 23.415], [4.324, 9.197, 22.314], [0.826, 7.758, 23.838], [6.073, 1.362, 23.415], [9.239, 5.612, 16.035], [9.572, 6.613, 23.414], [4.259, 9.312, 20.222], [2.574, 8.08, 22.021], [7.822, 9.2, 22.317], [2.574, 6.61, 23.411], [4.322, 6.651, 19.937], [0.82, 5.317, 23.78], [0.823, 3.946, 22.312], [9.492, 5.525, 19.675], [7.818, 5.32, 23.787], [2.606, 0.167, 19.669], [0.84, 9.457, 20.157], [7.824, 2.512, 23.841], [7.271, 5.432, 15.638], [6.074, 2.832, 22.026], [6.656, 1.649, 18.997], [7.825, 7.761, 23.842], [4.323, 7.758, 23.84], [7.822, 3.95, 22.315], [0.975, 1.425, 19.915], [9.026, 0.555, 16.361], [4.381, 8.123, 18.533], [7.859, 9.584, 20.203], [2.574, 2.83, 22.02], [4.321, 2.509, 23.84], [7.716, 8.262, 18.556], [7.818, 0.07, 23.79], [9.561, 0.111, 21.83], [6.1, 7.012, 18.113], [8.313, 4.243, 12.658], [0.826, 2.508, 23.839], [2.569, 0.106, 21.829], [2.612, 5.472, 19.657], [7.833, 6.801, 19.972], [0.838, 8.923, 17.34], [1.773, 10.482, 16.542], [2.771, 10.098, 14.938], [9.291, 1.992, 19.045], [9.849, 4.041, 14.946], [0.824, 9.196, 22.313], [9.572, 8.084, 22.026], [6.069, 0.109, 21.83], [0.82, 0.067, 23.782], [4.323, 3.947, 22.313], [2.57, 5.356, 21.828], [9.489, 4.328, 17.962], [4.327, 5.139, 14.974], [6.074, 6.61, 23.414], [6.067, 5.359, 21.828], [6.107, 5.53, 19.679], [8.052, 2.33, 16.676], [4.356, 4.177, 20.111], [4.324, 0.067, 23.785], [6.273, 6.189, 13.034], [6.074, 8.083, 22.026], [0.711, 4.161, 20.144], [9.561, 5.36, 21.829], [0.773, 2.788, 18.46], [9.745, 0.173, 19.786], [9.573, 2.834, 22.026], [2.574, 1.361, 23.412], [2.506, 6.282, 15.181], [4.323, 5.316, 23.784], [2.452, 4.067, 18.211], [7.856, 4.226, 20.15], [4.334, 1.273, 19.827], [3.212, 1.57, 13.133], [3.744, 8.449, 12.777], [7.354, 10.297, 15.764], [5.587, 3.983, 11.546], [4.434, 2.814, 18.154], [5.904, 6.29, 14.827], [7.869, 3.014, 18.285], [0.894, 5.948, 16.442], [5.919, 0.236, 19.806], [0.854, 7.245, 17.796], [6.674, 7.951, 14.999], [1.428, 10.165, 12.108], [6.251, 4.174, 18.153], [4.711, 2.741, 14.079], [5.156, 9.981, 14.371], [2.474, 1.486, 17.956], [9.657, 3.294, 13.338], [9.309, 6.94, 17.878], [3.137, 9.64, 17.936], [9.476, 7.29, 15.006], [7.014, 5.078, 11.828], [8.993, 9.89, 18.0], [10.081, 8.604, 12.798], [0.802, 6.602, 19.569]]}, "structure_after_r2SCAN": {"cell_angstrom": [10.5, 10.5, 29.0], "elements": "Si O O O O O O Si O Si O O Si O Si Si O O O O O O O Si O Si Si Si O Si O O Si O Si O O O Si Si O O O O O O Si Si O O O O O O Si Si O O O O O Si Si O O O O Si O Si O Si O Hf Hf O Hf Hf Hf O O Hf Hf O O Hf Hf O Hf O O O O O O O Hf O Hf Hf O O O Hf O O O O O O Hf O O Hf O O O Hf O O O Hf O O O Hf O Hf O O O O O O O Hf Hf O Hf Hf O O O O O O O O Ce Ti Ti O Ti Ti O O O Ce O O Ti O O O Ti O O O", "tags": "000101010101000101100110101010011100000101101001111000110010110010111110122221212221221211212122211112212211221111111222222112211121212112212111111111111111111111111111", "positions_angstrom": [[4.192, 7.309, 6.28], [10.113, 2.678, 6.956], [5.676, 0.878, 5.158], [4.463, 1.975, 15.701], [7.445, 2.252, 6.664], [1.339, 7.84, 14.739], [2.158, 2.069, 6.435], [10.32, 8.171, 14.133], [2.629, 6.923, 6.053], [2.561, 0.762, 11.905], [1.363, 6.406, 8.381], [0.761, 6.164, 10.938], [7.486, 5.762, 8.615], [6.693, 7.176, 8.502], [5.198, 10.013, 5.978], [8.457, 0.299, 9.8], [8.448, 8.192, 6.414], [7.558, 5.383, 10.181], [0.424, 8.524, 9.997], [10.499, 6.681, 6.013], [5.989, 3.708, 5.291], [4.056, 3.185, 9.673], [2.782, 7.779, 10.21], [3.377, 1.341, 7.231], [0.254, 1.303, 16.068], [1.363, 6.176, 6.753], [3.8, 8.769, 14.108], [5.959, 2.256, 6.041], [7.564, 9.566, 13.072], [1.162, 3.162, 7.117], [6.44, 9.789, 6.999], [3.97, 7.563, 15.236], [1.321, 7.186, 9.819], [9.718, 10.554, 10.769], [8.837, 1.728, 7.261], [5.156, 6.067, 5.921], [8.263, 9.516, 8.817], [6.666, 4.734, 7.661], [5.213, 7.354, 9.118], [1.363, 5.001, 11.884], [4.788, 8.552, 5.374], [6.245, 1.508, 13.045], [4.774, 5.849, 9.732], [4.737, 2.256, 7.141], [7.279, 0.562, 10.876], [1.644, 3.34, 8.672], [6.424, 5.077, 6.067], [6.727, 9.247, 14.456], [8.835, 1.393, 13.007], [2.807, 4.7, 11.216], [1.977, 1.904, 10.915], [8.926, 6.031, 7.931], [8.643, 1.626, 8.869], [3.774, 10.405, 6.647], [7.479, 0.611, 12.496], [0.166, 9.401, 11.357], [4.245, 7.67, 7.878], [7.83, 5.786, 5.566], [5.195, 8.355, 10.388], [1.404, 4.589, 6.43], [1.715, 5.423, 13.389], [3.775, 8.658, 11.149], [8.938, 6.659, 6.421], [8.978, 0.225, 6.649], [2.508, 6.508, 17.311], [2.813, 1.052, 8.728], [0.294, 3.787, 11.902], [2.618, 2.419, 9.562], [3.683, 10.278, 11.226], [4.242, 4.545, 10.524], [10.078, 9.635, 14.871], [8.029, 9.513, 7.207], [5.741, 9.105, 17.753], [9.324, 0.884, 22.804], [4.076, 8.718, 21.702], [0.577, 7.279, 23.227], [5.825, 0.883, 22.804], [9.191, 5.227, 15.585], [9.324, 6.134, 22.802], [4.007, 8.83, 19.596], [2.326, 7.601, 21.41], [7.574, 8.721, 21.706], [2.325, 6.131, 22.8], [4.078, 6.217, 19.254], [0.572, 4.838, 23.169], [0.575, 3.467, 21.701], [9.248, 5.151, 19.114], [7.57, 4.84, 23.176], [2.336, -0.311, 19.071], [0.589, 8.951, 19.636], [7.576, 2.033, 23.23], [7.176, 5.116, 15.41], [5.825, 2.353, 21.414], [6.443, 1.222, 18.442], [7.576, 7.282, 23.23], [4.074, 7.279, 23.228], [7.573, 3.47, 21.704], [0.649, 0.934, 19.305], [8.833, 0.534, 16.035], [4.127, 7.736, 17.829], [7.584, 9.101, 19.556], [2.325, 2.351, 21.409], [4.073, 2.03, 23.228], [7.409, 7.876, 17.693], [7.57, -0.409, 23.178], [9.313, -0.368, 21.219], [5.761, 6.532, 17.31], [7.932, 4.129, 12.726], [0.577, 2.029, 23.228], [2.32, -0.373, 21.218], [2.36, 5.039, 19.075], [7.515, 6.368, 19.198], [0.545, 8.781, 17.17], [1.494, 10.097, 15.937], [2.821, 9.969, 14.515], [9.062, 1.37, 18.101], [9.881, 3.672, 14.564], [0.575, 8.717, 21.702], [9.324, 7.605, 21.414], [5.82, -0.37, 21.218], [0.572, -0.412, 23.171], [4.075, 3.468, 21.701], [2.322, 4.876, 21.217], [9.309, 3.943, 17.462], [4.275, 5.026, 14.906], [5.825, 6.131, 22.803], [5.819, 4.88, 21.216], [5.838, 5.147, 19.069], [7.784, 2.317, 16.066], [4.075, 3.737, 19.544], [4.075, -0.412, 23.174], [6.225, 6.382, 13.179], [5.826, 7.604, 21.415], [0.497, 3.722, 19.552], [9.312, 4.88, 21.217], [0.573, 2.364, 17.875], [9.506, -0.397, 19.143], [9.324, 2.355, 21.414], [2.325, 0.882, 22.801], [2.428, 6.076, 15.08], [4.074, 4.837, 23.173], [2.23, 3.66, 17.612], [7.659, 3.781, 19.554], [4.091, 0.777, 19.287], [3.171, 1.684, 13.079], [3.524, 8.059, 12.652], [7.107, 10.434, 15.419], [5.326, 4.223, 11.722], [4.18, 2.349, 17.707], [5.844, 6.192, 15.005], [7.589, 2.687, 17.76], [0.682, 5.589, 16.068], [5.706, -0.234, 19.215], [0.573, 7.016, 17.356], [6.848, 7.894, 15.411], [1.342, 10.218, 12.124], [5.976, 3.761, 17.623], [4.82, 2.767, 13.859], [5.228, 9.45, 13.926], [2.222, 1.061, 17.448], [9.46, 3.13, 12.966], [9.156, 6.593, 17.332], [2.918, 9.255, 17.307], [9.381, 6.905, 14.504], [6.865, 5.257, 11.894], [8.671, 9.45, 17.35], [10.181, 8.384, 12.523], [0.587, 6.202, 19.042]]}, "run_times": ["melt and quench of 2 cells with the learned potential PET-MAD, 64 runs (168 atoms): 2,931 to 5,860 s each on 4 vCPUs (AMD EPYC).", "r²SCAN relaxation, 128 runs (168 atoms): 215 to 11,271 s each on 16 vCPUs (AMD EPYC, Intel Xeon).", "HSE06 single point, 4 runs (168 atoms): 455 to 694 s each on 16 vCPUs (AMD EPYC)."]}